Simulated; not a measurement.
{"formula": "VCrFe6", "space_group": "Pm-3", "property": "plasma frequency and Fermi velocity", "method": {"name": "r²SCAN", "program": "The DFT code and BoltzTraP2 26.3.1", "known_error": "In our tests on 28 metals, its plasma frequencies missed the measured ones by 13% in the median and were mostly too high, most of all in the magnets Fe and FeSn, at 1.7 and 2.6 times the measured."}, "notes": ["BoltzTraP2 interpolated the bands from 121 irreducible k-points. The sums over the Fermi surface are at 300 K, without spin–orbit coupling. The plasma frequency is Drude's, unscreened. All electrons are taken to have one mean free path λ, which isn't calculated. Correlations that make electrons heavier are left out.", "These are the figures of the magnetic order that is given, and can change much with that order.", "The remaining notes are on the crystal's structure and ground state.", "r²SCAN puts the magnetic metals Cr, Fe and Co too low in energy beside many of their compounds, so one that has been made can seem unstable, most of all where that element is among its competing phases.", "r²SCAN can give a metal moments that are too large, or that the real one lacks, and can choose the wrong order."], "values": {"plasma_frequency_eV": 3.79, "rms_fermi_velocity_1e5_m_per_s": 3.42, "resistivity_times_mean_free_path_1e-16_ohm_m2": 12.6, "spin_polarisation_of_current_percent": 33}, "structure": {"cell": {"a": 4.607}, "sites": [["V", "1a", 0, 0, 0], ["Cr", "1b", 0.5, 0.5, 0.5], ["Fe", "6f", 0.2506, 0, 0.5]], "relaxed_in": "r²SCAN", "starting_structure": "a calculated one from the Alexandria database"}, "ground_state": {"method": "r²SCAN", "program": "dft", "energy_above_hull_meV_per_atom": 101, "magnetic_order": "ferrimagnetic"}, "notes_on_the_results": {"notes": ["The mean plasma frequency is 3.10 eV for the majority spin and 2.19 eV for the minority spin, which add in squares. In these sums the two spins have 0.38 and 0.19 states per eV and atom, with root-mean-square velocities of 3.41 and 3.43 × 10⁵ m/s. With one relaxation time, the current's spin polarisation is 33%, in favour of the majority spin."]}, "run_times": {"this_property": ["r²SCAN single point with band energies (8 atoms, 1,024 k-points, bands at 48 k-points, spin-polarised): 22 s on 4 vCPUs (AMD EPYC).", "r²SCAN single point with band energies, 2 runs (8 atoms, 1,024 k-points, spin-polarised): 13 s (bands at 121 k-points) and 21 s (bands at 320 k-points) on 16 vCPUs (AMD EPYC).", "BoltzTraP2, band interpolation and Boltzmann transport, 2 runs (8 atoms, 11 bands): 5 s (48 irreducible k-points) and 6 s (121 irreducible k-points) on 4 vCPUs (AMD EPYC).", "Together these used 11 vCPU-minutes."]}}